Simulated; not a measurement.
{"step": "H2* → 2 H*", "face": "θ-CuAl₂(001)", "about": "Part of a network of reactions for the thermal atomic layer deposition of CuAl2 on itself. The slab was cut from the crystal at rev-vdW-DF2's lattice (a = 6.044, c = 4.870 Å), and is 7.1 Å thick, with its lowest 55% of atoms held and Al outermost. In rev-vdW-DF2 it had the lowest surface energy of 29 endings of 9 low-index faces that aren't polar, each in its smallest cell, at chemical potentials midway between those of the film's equilibria with its two neighbouring solids. In rev-vdW-DF2's tests of this slab with Cl, CO and an adatom, a finer k-mesh than the energies' moved an energy of adsorption by up to 0.07 eV (5.8%), a wider cell (where the site was the same) by 0.02 eV (1.8%), and more held layers by 0.10 eV (8.0%), where the percentages are of those energies' mean size. The film is taken to be this form of the crystal, though it may grow in another, or be amorphous.", "method": "Plane-wave PAW DFT in our DFT code. rev-vdW-DF2 made the structures and vibrations, from starts that learned potentials proposed, and r²SCAN+rVV10, optB88-vdW and RPBE are single points on those structures. optB88-vdW is close kin to rev-vdW-DF2, so their agreement shows little, and RPBE has no dispersion, so it binds large fragments too weakly. A star marks what is adsorbed. Each fragment is alone in its cell on a clean face, where a film that grows is crowded and rough. Energies are electronic, with no zero-point energy unless they say so. The slab is Al64Cu24, with its lowest 48 atoms held, in a cell of 1.46 nm² by 22.5 Å, with a dipole correction. Its k-mesh is 3×3 for structures and 3×3 for energies, which are extrapolated from a Gaussian smearing of 0.2 eV. Each energy had a search for lower electronic states. rev-vdW-DF2's also tested for a magnet, and the other methods have spin only where it found one. Wavenumbers are with the slab held still, so by the reduced mass the stretch of a bond to one of its atoms is too low, by up to about half where that atom is much the lighter. Reactants and products are each at their lowest found, and apart, from runs that aren't among those timed here. For a metal complex that any cycle doses, a whole silane, H2, O2, O3 and N2O, that is only among the forms in which it lands from the gas. Free molecules and solids were relaxed in rev-vdW-DF2 too, in cells and meshes of their own, and each method has one cutoff for them and the slab. Atoms count as bonded within 1.22 times the sum of their covalent radii plus 0.1 Å, and hollows of different stacking aren't told apart.", "search": "The learned potential PET-MAD began 18 scans and 40 guesses with the bonds half made, and refined the lowest, which it also tried at 24 other places. Another learned potential climbed from 32 copies of the lowest tops. DFT tried 3 of the lowest paths, and a lower one may exist. Moves between sites and conformers are taken to be faster than the step. One calculator jumped between all these structures, which is the likely cause of any warning on its trajectory's energy.", "known_errors": ["Against 15 barriers of small molecules on Ru, Rh, Ir and NiAl, derived from measurements (three are those of functionals that match molecular beams, one of them RPBE), the mean absolute error was 0.41 eV (46% of the mean size) in rev-vdW-DF2, 0.50 (55%) in r²SCAN+rVV10, 0.35 (39%) in optB88-vdW and 0.16 (18%) in RPBE. On average rev-vdW-DF2 put the 7 from the gas 0.56 eV (77%) too low, the 5 splittings on the surface 0.29 eV (31%) too low and the 3 recombinations 0.28 eV (22%) too high. In rev-vdW-DF2, 29 differences between them of over 0.2 eV (0.87 on average) were 58% off, and 86% had the right sign. So rev-vdW-DF2 missed our pass mark (0.2 eV and 25%, with differences under 50% off and 85% right in sign). RPBE met it. Trends between faces are barely tested. No measured case had a halogen, a precursor or a large ligand, or was on Mo or a silicide.", "A random 162 steps were searched again on PET-MAD alone, about three times as hard and from another seed. In rev-vdW-DF2 its top was over 0.1 eV lower (about 14% of a typical barrier) in 24, and that much higher in 11. Only 10 of the lower ones were converged saddles that lead to the products, and those were at most 0.5 eV lower.", "As a test of the program alone, VASP made r²SCAN+rVV10 single points on the same structures for 1099 steps of smaller fragments without spin. Its barriers differed from our DFT code's by a mean 0.004 eV (0.6% of their mean size), and by at most 0.03."], "outcome": "The top is a saddle that was converged on DFT's forces, with a negative curvature along its mode. DFT relaxations from its two sides gave the structures before and after it. Those could stop at 0.05 eV/Å, so either may be a shelf and no true minimum.", "top_above_the_reactants_eV": {"rev-vdW-DF2": 0.63, "r²SCAN+rVV10": 0.56, "optB88-vdW": 0.68, "RPBE": 0.73, "range": "0.17 eV, 26% of their mean size (0.12 eV without RPBE)"}, "top_above_the_free_molecule_eV": {"rev-vdW-DF2": 0.58, "r²SCAN+rVV10": 0.51, "optB88-vdW": 0.61, "RPBE": 0.74, "range": "0.23 eV, 38% of their mean size (0.10 eV without RPBE)", "signs": "agree"}, "reaction_energy_eV": {"rev-vdW-DF2": -0.13, "r²SCAN+rVV10": -0.1, "optB88-vdW": -0.22, "RPBE": -0.07, "range": "0.15 eV, 115% of their mean size (0.12 eV without RPBE)", "signs": "agree"}, "rates": {"about": "By transition-state theory, at kT/h over the highest in free energy of the top and the two sides, with no tunnelling, diffusion or count of equivalent paths. Where two fragments meet, a constant is per site, and is to be multiplied by both coverages. The adsorbate's atoms vibrate harmonically on a rigid slab, with imaginary modes and those under 50 cm⁻¹ raised to that, which understates the entropy of what is loosely bound.", "°C": [200, 300, 400], "forward": {"rev-vdW-DF2_zero_point_change_to_the_top_eV": -0.05, "rev-vdW-DF2_prefactor_over_the_top_at_300_°C_per_s": "9.5e+09", "log10_rate_constant_per_s": {"rev-vdW-DF2": [3.9, 4.9, 5.5], "r²SCAN+rVV10": [4.7, 5.5, 6.1], "optB88-vdW": [3.5, 4.5, 5.2], "RPBE": [2.8, 4.0, 4.7], "range": [1.9, 1.5, 1.4], "range_without_RPBE": [1.2, 1.0, 0.9]}}, "backward": {"rev-vdW-DF2_zero_point_change_to_the_top_eV": -0.07, "rev-vdW-DF2_prefactor_over_the_top_at_300_°C_per_s": "5.3e+12", "log10_rate_constant_per_s": {"rev-vdW-DF2": [5.3, 6.6, 7.6], "r²SCAN+rVV10": [6.5, 7.6, 8.4], "optB88-vdW": [3.9, 5.5, 6.6], "RPBE": [4.8, 6.2, 7.2], "range": [2.6, 2.1, 1.8], "range_without_RPBE": [2.6, 2.1, 1.8]}}, "from_the_gas": {"about": "Of an ideal gas that is trapped at every collision, and then either leaves or takes this step, on 15 sites a nm².", "collisions_per_site_and_s_at_10_Pa": [57000.0, 52000.0, 48000.0], "log10_chance_per_collision": {"rev-vdW-DF2": [-7.4, -6.4, -5.7], "r²SCAN+rVV10": [-6.7, -5.8, -5.1], "optB88-vdW": [-7.7, -6.7, -5.9], "RPBE": [-9.1, -7.8, -6.9], "range": [2.4, 2.0, 1.8], "range_without_RPBE": [1.0, 0.9, 0.8]}}}, "in_rev-vdW-DF2": {"apart": {"H2*": "no bond to the slab", "H*": "H to 1 Al"}, "along_the_path": {"before": {"eV_against_the_top_on_the_structures_mesh": -0.64, "parting_H1–H2_Å": 0.75, "bonded": "no bond to the slab"}, "top": {"eV_against_the_top_on_the_structures_mesh": 0.0, "parting_H1–H2_Å": 1.1, "bonded": "H to 1 Al"}, "after": {"eV_against_the_top_on_the_structures_mesh": -0.74, "parting_H1–H2_Å": 2.54, "bonded": "H to 2 Al; H to 1 Al"}}, "at_the_top": {"bonds_to_the_slab_Å": {"H2–Al(s)": [1.75]}, "bader_charge_e": -0.93, "bader_charges_e": {"H1": -0.46, "H2": -0.47}, "work_function_eV": {"clean": 4.06, "with_it": 4.08}, "largest_move_of_a_slab_atom_Å": 0.18, "wavenumbers_cm-1": "1135i 424 623 689 864 1321", "structure_Å": "H1 0.00 0.00 1.21; H2 -0.73 -0.74 1.57; Al(s) -1.48 -1.49 0.17"}}, "run_times": ["a search for a fragment's poses with the learned potential PET-MAD (90 atoms): 139 s on 16 vCPUs (AMD EPYC).", "a search for a step's saddles with the learned potential PET-MAD (90 atoms): 840 s on 16 vCPUs (AMD EPYC).", "rev-vdW-DF2 search for a saddle and its ends in our DFT code, with the learned potential PET-MAD choosing the steps (90 atoms): 3,734 s on 16 vCPUs (AMD EPYC).", "rev-vdW-DF2 relaxation of a slab in our DFT code (88 atoms): 45 s on 16 vCPUs (AMD EPYC).", "rev-vdW-DF2 single point on a slab in our DFT code, with a search for lower electronic states, 3 runs (88 to 90 atoms): 23 to 236 s each on 16 vCPUs (AMD EPYC).", "r²SCAN+rVV10 single point on a slab in our DFT code, with a search for lower electronic states, 2 runs (88 to 90 atoms): 96 to 157 s each on 16 vCPUs (AMD EPYC).", "optB88-vdW single point on a slab in our DFT code, with a search for lower electronic states, 2 runs (88 to 90 atoms): 29 to 32 s each on 16 vCPUs (AMD EPYC).", "RPBE single point on a slab in our DFT code, with a search for lower electronic states, 2 runs (88 to 90 atoms): 28 to 37 s each on 16 vCPUs (AMD EPYC).", "searches for saddles and their ends with a learned potential, and not DFT (90 atoms): 11 s on one shared H100.", "rev-vdW-DF2 force constants of an adsorbate by finite differences in our DFT code (90 atoms): 231 s on 16 vCPUs (AMD EPYC)."]}